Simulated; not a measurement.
{"formula": "Sc4NbN5", "space_group": "Immm", "property": "plasma frequency and Fermi velocity", "method": {"name": "r²SCAN", "program": "The DFT code and BoltzTraP2 26.3.1", "known_error": "In our tests on 28 metals, its plasma frequencies missed the measured ones by 13% in the median and were mostly too high, most of all in the magnets Fe and FeSn, at 1.7 and 2.6 times the measured."}, "notes": ["BoltzTraP2 interpolated the bands from 2186 irreducible k-points. The sums over the Fermi surface are at 300 K, without spin–orbit coupling. The plasma frequency is Drude's, unscreened. All electrons are taken to have one mean free path λ, which isn't calculated. Correlations that make electrons heavier are left out."], "structure": {"cell": {"a": 3.152, "b": 4.45, "c": 15.842}, "sites": [["Sc", "4i", 0, 0, 0.1994], ["Sc", "4i", 0, 0, 0.3995], ["Nb", "2a", 0, 0, 0], ["N", "2d", 0.5, 0, 0.5], ["N", "4j", 0.5, 0, 0.0985], ["N", "4j", 0.5, 0, 0.3003]], "relaxed_in": "r²SCAN", "starting_structure": "a calculated one from the Alexandria database"}, "values": {"plasma_frequency_eV": 4.16, "rms_fermi_velocity_1e5_m_per_s": 6.31, "resistivity_times_mean_free_path_1e-16_ohm_m2": 19.1, "lowest_plasma_frequency_eV": 1.41, "highest_plasma_frequency_eV": 5.48, "resistivity_times_mean_free_path_along_best_axis_1e-16_ohm_m2": 11.7, "resistivity_times_mean_free_path_along_worst_axis_1e-16_ohm_m2": 128}, "ground_state": {"method": "r²SCAN", "program": "dft", "energy_above_hull_meV_per_atom": 36, "magnetic_order": "none"}, "notes_on_the_results": {"notes": ["The plasma frequency is 5.48 eV along b, 4.45 along a and 1.41 along c, with a root mean square of 4.16. On their own k-mesh, these sums have 0.18 states per eV and atom at the Fermi level.", "The resistivity times λ is 11.7 × 10⁻¹⁶ Ω m² along b, 15.7 along a and 128 along c, with a harmonic mean of 19.1."]}, "run_times": {"this_property": ["r²SCAN single point with band energies (10 atoms, 400 k-points, bands at 128 k-points): 18 s on 4 vCPUs (AMD EPYC).", "r²SCAN single point with band energies, 7 runs (10 atoms, 400 k-points): from 9 s (bands at 312 k-points) to 15 s (bands at 1,093 k-points) on 16 vCPUs (AMD EPYC), summing to 85 s.", "BoltzTraP2, band interpolation and Boltzmann transport, 4 runs (10 atoms, 4 bands): from 6 s (312 irreducible k-points) to 25 s (2,186 irreducible k-points) on 4 vCPUs, summing to 48 s.", "Together these used 27 vCPU-minutes."]}}